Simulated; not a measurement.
{"material": "amorphous SiO₂/largely crystalline HfO₂ with an oxide layer of 75% B and 25% In", "family": "dipole layers between amorphous silica and largely crystalline hafnia", "design": {"dopant": "B", "codopant": "In", "share": 25}, "added_cations_1e14_per_cm2": {"B": 5.44, "In": 1.81}, "method": "Learned potentials made this structure. NEP89 quenched the two films, and PET-MAD relaxed them, and then, with every mass set to 25 u, melted the middle of the stack at 5000 K, held it at 3200 K for 4.5 ps, cooled it to 1400 K in 9 ps and then to 100 K, and relaxed it. r²SCAN in our DFT code at 500 eV (PAW, Γ point, dipole correction) then relaxed it for up to 12 steps, towards 0.12 eV/Å. Atoms tagged 0 stayed where the potentials put them, and those tagged 2 moved as one body. The undoped stacks' and crystalline oxides' values were calculated beforehand in our DFT code, with the same PAW files. A threshold shift is the vacuum step of a blank, which is the same stack with a layer of HfO₂, less this stack's.", "check_against_measurements": {"summary": "This method missed its check against measured shifts twice. At first, against the stack with no layer, only three of La, Al, Y, Mg and Sc had the right sign, where four were asked. The blank was brought in after that, and Ti, Ta, Sr and three lanthanides were tried, the last with Y standing in for them in the melt. Differences between layers were then 0.32 V off (root mean square), where 0.25 was allowed and predicting no change gives 0.44. Against the blank, ten of the 11 shifts were too negative, and two of the three measured as positive weren't reproduced. The most negative shift was about twice the largest reported for it, and for the four new elements with negative measured shifts, differences were no better than predicting none. So the check supports a large change's direction, and not its size. Most measured doses are unknown, and two values are inferred from abstracts. The other elements, and the gap, thickness and energy, are unchecked.", "properties": {"threshold shift": {"bar": "missed, with differences between layers 0.32 V off, where 0.25 was allowed and predicting no change gives 0.44, and two of three measured positive shifts not reproduced", "least_change_taken_as_resolved": "0.75 V"}}}, "limits": "There is no silicon channel, gate metal or fixed charge, and the layer was put at the interface by hand. The potentials have no explicit long-range electrostatics. PET-MAD's energies favour large dipoles more than r²SCAN's do, so it probably exaggerates differences between layers. The slab's free faces can set its gap. The melt's height is fixed by an assumed volume for each oxide, which the added thickness mostly repeats.", "zero_of_the_shifts": "The blank only adds HfO₂ to HfO₂, which should shift nothing, yet its vacuum step lies 0.26 ± 0.05 V from that of the stack with no layer, for an unknown cause. So the zero of these shifts is unsure by about that much, and those from the blank were mostly more negative than the measured ones. This layer's mean shift is negative from the blank and positive from the stack with no layer, so the calculation doesn't show which way it moves a threshold.", "cells": 126, "threshold_shift_V": {"mean": -0.153, "standard_error": 0.076}, "added_thickness_angstrom": {"mean": 2.255, "standard_error": 0.024}, "slab_gap_r2SCAN_plus_HSE06_opening_eV": {"mean": 4.637, "standard_error": 0.049}, "energy_per_cation_from_crystalline_oxide_eV": {"mean": 0.195, "standard_error": 0.031}, "single_cells_shifts_V": [0.7, 0.59, -0.45, 1.19, -3.44, 0.01, -0.17, 0.65, 0.01, 0.83, -0.03, -0.1, -0.55, 0.54, -0.45, -0.24, 0.33, -1.49, -0.87, 0.5, -0.21, 0.82, 0.45, -0.01, -0.29, 0.23, 0.09, -0.2, -0.71, 0.07, -0.13, -0.55, -0.56, -0.21, -0.37, -1.03, 0.66, 0.37, 1.14, -1.3, 1.58, -0.48, -1.28, 0.77, 0.02, 0.28, 1.11, 0.67, -0.2, 0.17, -0.54, 0.24, 0.2, 0.69, 0.91, -1.08, -0.06, -1.15, 0.11, -0.17, -0.22, 0.53, -1.06, -0.83, 0.44, 1.17, -0.2, -0.96, -1.56, 0.08, 0.14, 0.61, 1.29, 0.05, 0.01, -0.19, -1.23, -0.51, -1.67, -0.05, 1.54, 0.24, -0.28, -2.25, -1.66, 0.14, 0.19, -0.21, -0.63, 1.34, -2.04, 0.46, 0.68, -0.23, -1.24, -0.82, -1.48, -0.72, -1.7, -2.35, 0.93, 0.15, -0.1, 0.11, 0.04, 0.23, 1.01, -0.44, -0.36, -0.64, -0.87, -1.14, 0.34, 0.81, -0.02, -0.25, -0.18, -1.56, 0.49, -0.22, -0.47, -0.42, -0.1, -0.69, 0.68, 0.99], "report": "Means over 126 cells, each ± its standard error. Learned potentials melted, quenched and relaxed them, and r²SCAN relaxed their middles further.\nLeft out: 1 because the gap was under 0.2 eV; 1 because an atom of the melt reached an outer face.\nThreshold shift from the blank: −0.15 ± 0.08 V. Single cells scatter by 0.85 V, with quartiles of −0.55, −0.10 and +0.42 V.\nThat is a dipole of −0.06 ± 0.03 D for each added cation, counted positive where the hafnia's side is positive.\nFrom the stack with no layer, the shift would be +0.11 ± 0.09 V. The check against measurements didn't settle which zero is better. The two zeros give opposite signs here.\nFormal ionic charges on the same atoms, with no electronic screening, would give −0.15 ± 0.29 V from the blank.\nIn 4 of the cells, HSE06 at fixed atoms moves the shift by +0.04 ± 0.02 V. That isn't included.\nNo measured shift was compared for B.\nNo measured shift was compared for In.\nB: effective coordination number 3.0, with B–O bonds of 1.37 Å. Of its oxygens, 25% also bind Si and 61% Hf. Its depths have a standard deviation of 1.9 Å.\nIn: effective coordination number 4.5, with In–O bonds of 2.11 Å. Of its oxygens, 25% also bind Si and 64% Hf. Its depths have a standard deviation of 1.7 Å.\nAgainst the stack with no layer, Si–O–Si bridges change by −0.1 ± 0.2 a cell, and oxygens on just one Si by +0.3 ± 0.4. Against the blank, whose HfO₂ itself opens about two bridges, they change by +1.9 ± 0.2 and −3.8 ± 0.4.\nThickness added to the stack with no layer: +2.25 ± 0.02 Å. The melt was held 2.17 Å taller, by an assumed 29.9 Å³ for each added cation with its oxygen, so this thickness mostly repeats an input.\nGap of the whole slab: 4.64 ± 0.05 eV, against 5.09 in the blank. It is r²SCAN's mean of 3.55 eV, plus the 1.09 eV that HSE06 adds in 4 of the cells.\nIn r²SCAN the highest filled state lies 95% on O, with 31% in the two unmelted outer layers. In r²SCAN the lowest empty state lies 49% on O, 25% on In, 22% on Hf, with 24% in the two unmelted outer layers. A state's shares are as our DFT code divides it among the atoms, and another division would give other shares.\nEnergy to take in a cation from B₂O₃ (space group 152, relaxed in r²SCAN in VASP) and In₂O₃ (space group 206, relaxed in r²SCAN in VASP): +0.19 ± 0.03 eV. It includes what the fast quench leaves in the glass.\nr²SCAN's root mean square force on the melted atoms was 0.18 eV/Å before it relaxed them. The largest force left in a cell has a median of 0.11 eV/Å, and is at most 3.40.", "run_times": ["melt and quench of 2 cells with the learned potential PET-MAD, 64 runs (164 atoms): 2,029 to 5,369 s each on 4 vCPUs (AMD EPYC, Intel Xeon).", "r²SCAN relaxation in our DFT code, 127 runs (164 atoms): 110 to 740 s each on 16 vCPUs (AMD EPYC, Intel Xeon).", "HSE06 single point in our DFT code, 4 runs (164 atoms): 589 to 679 s each on 16 vCPUs (AMD EPYC)."]}